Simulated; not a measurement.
{"formula": "Zr3N4", "space_group": "I-43d", "property": "the gap and the moments in a hybrid functional", "method": {"name": "a hybrid functional, starting from the crystal as relaxed in r²SCAN", "program": "dft", "settings": {"hybrid": "PBE0"}, "run_in": "PBE0", "as_run": ["The DFT code calculated the crystal as relaxed in r²SCAN, with no atom moved, in PBE0, which has 25% exact exchange at every range, with the rest of exchange and correlation from PBE."], "in_general": "Bands and any moments are made self-consistent in the hybrid from the ground state's magnetic order, with atoms held and without spin–orbit coupling. The less a crystal screens, the more exact exchange it needs. In our tests against 125 nonmagnetic solids' measured gaps, HSE06 was mostly nearer where PBE0 gave under 5 eV, which averaged 0.5 too wide. PBE0 was nearer above. Beyond 6.5 eV both fell short. The DFT code gives the levels and the moments, and our own scripts find the band edges among them."}, "notes": ["The DFT code calculated the crystal as relaxed in r²SCAN, with no atom moved, in PBE0, which has 25% exact exchange at every range, with the rest of exchange and correlation from PBE."], "structure": {"cell": {"a": 6.776}, "sites": [["Zr", "12a", 0.375, 0, 0.25], ["N", "16c", 0.0647, 0.0647, 0.0647]], "relaxed_in": "r²SCAN", "starting_structure": "a measured one from the Crystallography Open Database"}, "values": {"band_gap_by_PBE0_in_eV": 2.26}, "notes_on_the_results": {"notes": ["Band gap (PBE0): 2.26 eV, direct, at Γ. r²SCAN's own gap is 1.01 eV, and direct."]}, "run_times": {"this_calculation": ["PBE0 single point with band energies (14 atoms, 5×5×5 k-mesh, bands at 1 k-point): 52 s on 16 vCPUs (Intel Xeon)."]}}